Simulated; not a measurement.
{"title": "On α-AlF₃(01-12) at its fivefold site, In(CH₃)₃ hands one CH₃ to one Al atom, and leaves with one of the surface's halogen atoms", "sort": "barrier of a ligand exchange", "process": "A model of a step in thermal atomic layer etching. Materials and reagents are varied systematically, so this pair needn't be a known or workable etch.", "equation": "F* + In(CH₃)₃ → CH₃* + InF(CH₃)₂", "notation": "A star marks what is bound to the surface. Each gas is the one written molecule, though some would condense or form dimers, as those of Al and Ga do strongly.", "surface": "α-AlF₃(01-12) at its fivefold site. The reacting atom is one of the top Al atoms, chosen for its low coordination. It starts with 5 F as neighbours, of which no F is terminal. Only paths that hand the ligand to that atom were searched.", "series": [{"series": "On fluorides and fluorinated surfaces, In(CH₃)₃ hands one CH₃ to a metal atom, and leaves with one of the surface's halogen atoms", "what_changes": "the surface", "here": "α-AlF₃(01-12) at its fivefold site"}, {"series": "On surfaces of AlF₃, In(CH₃)₃ hands one CH₃ to a metal atom, and leaves with one of the surface's halogen atoms", "what_changes": "the face or the site", "here": "α-AlF₃(01-12) at its fivefold site"}, {"series": "On the fivefold site of the (01-12) face of a trifluoride of corner-sharing octahedra, In(CH₃)₃ hands one CH₃ to a metal atom, and leaves with one of the surface's halogen atoms", "what_changes": "the compound", "here": "AlF₃"}, {"series": "On α-AlF₃(01-12) at its fivefold site, a reagent hands one CH₃ to one Al atom, and leaves with one of the surface's halogen atoms", "what_changes": "the reagent", "here": "In(CH₃)₃"}, {"series": "On α-AlF₃(01-12) at its fivefold site, M(CH₃)₃ hands one CH₃ to one Al atom, and leaves with one of the surface's halogen atoms", "what_changes": "the central atom M", "here": "In"}], "method": {"slab": "The slab was cut from the crystal, at r²SCAN+rVV10's lattice, as a stoichiometric and nonpolar one whose ending the learned potential PET-MAD chose. Both its sides were relaxed in r²SCAN+rVV10 before its lowest atoms were held. For this record DFT relaxed all but the 56 held atoms of the slab's 192 (Al₄₈F₁₄₄), in a periodic cell of 13.87 by 13.87 Å at 88° (1.92 nm²) that is 27.5 Å high.", "dft": "Plane-wave PAW DFT, with a cutoff of 570 eV (around which the plane waves fade out), the Γ point alone, Gaussian smearing of 0.02 eV and a dipole correction. Each gas is one molecule in a box, at the same cutoff. Structures were converged on r²SCAN+rVV10's own forces, to 0.03 eV/Å unless a doubt says otherwise, by our optimiser, in which a learned potential only chooses the next point. Each energy is then a single point with a search for lower electronic states, magnetic ones included. The values in HSE06-D3(BJ), rev-vdW-DF2, RPBE and ωB97M-V are such single points on r²SCAN+rVV10's structures, and not those methods' own minima or saddles. RPBE has no dispersion term, so can put a state that dispersion binds, as it does a large adsorbed molecule, far too high.", "search": "Paths were searched with the potential PET-MAD (PET-MAD-S 1.6, learned from r²SCAN without spin), with D3(BJ) added. From 48 choices of reacting atoms it relaxed 215 poses with the bonds half made, tried to climb from 44 of them to saddles, and drove the bonds from 20 other starts, and found 16 paths, repeats included. The choices were of these sorts: In goes to a terminal F that isn't bonded to that Al atom; In goes to a bridging F of the same Al atom; In goes to a bridging F that isn't bonded to that Al atom. 2 of the lowest paths were then tried in DFT. The record gives one that runs downhill from the gas if there is one, and otherwise the lowest, preferring those without side reactions. Each saddle has a negative curvature in DFT, and was followed down on both sides. A lower path, or another reaction altogether, may exist. Any barrier between the gas and the path's start wasn't searched for in DFT. Where a path's products lie above its saddle, it was ranked mostly by their energy in the potential. The potential also searched for deeper bound states, from about 30 starts in which the ligand had already passed. In r²SCAN+rVV10, none had a rise to the products over 0.1 eV above the path's largest.", "zero_point_terms": "They are harmonic, from the vibrations of 15 atoms at and around the reacting bonds, with all the others held. None is given for a value whose free molecule isn't wholly among those atoms.", "warnings": "The optimiser's points go through the program's interface for dynamics, which can warn of a trajectory's energy whenever the search jumps to an unrelated structure. A real change of electronic state at a given structure shows against its single point, and is then listed as a doubt."}, "known_errors": ["This sort missed our check against the temperatures at which chlorosilanes begin to exchange Cl for F on fluoride powders, which tests only an order. Over 14 cases, the path's highest point over the free reagent in r²SCAN+rVV10 put 16 of 22 like pairs (73%) in the measured order, where the mark was 75% and chance gives 50%. No other reagent or sort of surface was tested. Si(CH₃)₄, which doesn't react, lay above SiCl₄ on 5 of the 5 fluorides that have both values, where the mark was 5 of 6. No single step's measured barrier was found.", "A search with twice the effort and another seed led DFT to a highest saddle or a product over 0.1 eV lower in 8 of 28 repeated cases (by up to 1.19 eV), and to another sort of outcome in 3. On bare oxides alone, it found a lower one in 4 of 7. A finer k-mesh changed 14 cases' energies by 0.003 eV on average (0.4% of their mean size), and by at most 0.01.", "Molecules and crystals passed our check of the changes between like cases, against measured or tabulated enthalpies, which include the vibrations that these energies lack. r²SCAN+rVV10's mean errors, with their shares of the enthalpies' mean size, were 0.17 eV (5%) for 19 sublimations of halides, 0.10 eV (9%) for 13 gaseous dimers and adducts, 0.31 eV (33%) for 9 gas reactions that each exchange two to four F for Cl (half of it from InF₃ alone) and 0.33 eV (35%) for 4 reactions that form gaseous acetylacetonates. In the first two groups its values mostly lie above the enthalpies. On r²SCAN+rVV10's structures the four shares were 4, 8, 50 and 52% in HSE06-D3(BJ); 11, 10, 39 and 46% in rev-vdW-DF2; 43, 42, 41 and 53% in RPBE; 4, 5, 35 and 24% in ωB97M-V.", "Energies are electronic ones, extrapolated to no smearing, with no zero-point, thermal or entropy terms and no spin–orbit coupling. They hold for this slab and coverage, and the slab's size wasn't varied for this case."], "reacting_bonds": {"site_and_mechanism": "In goes to a terminal F that isn't bonded to that Al atom", "bonds_to_form": ["C198–Al16", "In193–F178"], "bonds_to_break": ["In193–C198"]}, "outcome": "One saddle was found on the path. The step's largest rise is from the path's start to the products apart.", "values": [{"quantity": "barrier", "definition": "The energy of the saddle less that of the path's start.", "eV": {"r²SCAN+rVV10": 0.47, "HSE06-D3(BJ)": 0.55, "rev-vdW-DF2": 0.57, "RPBE": 0.83, "ωB97M-V": 0.46}, "agreement": "The slab's 4 methods with dispersion span 0.11 eV, or 23% of r²SCAN+rVV10's value.", "zero_point_term_to_add_eV": {"r²SCAN+rVV10": -0.03}}, {"quantity": "saddle's energy from the gas", "definition": "The energy of the saddle less that of the reactants apart. It's negative where the saddle lies below the gas's level.", "eV": {"r²SCAN+rVV10": -1.43, "HSE06-D3(BJ)": -1.19, "rev-vdW-DF2": -1.02, "RPBE": 0.27, "ωB97M-V": -1.31}, "agreement": "The slab's 4 methods with dispersion agree on the sign, and span 0.41 eV, or 29% of r²SCAN+rVV10's value. RPBE, without dispersion, has the opposite sign to r²SCAN+rVV10."}, {"quantity": "reverse barrier", "definition": "The energy of the saddle less that of the path's end.", "eV": {"r²SCAN+rVV10": 0.0, "HSE06-D3(BJ)": -0.01, "rev-vdW-DF2": -0.01, "RPBE": -0.03, "ωB97M-V": 0.0}, "agreement": "The slab's 4 methods with dispersion span 0.01 eV.", "zero_point_term_to_add_eV": {"r²SCAN+rVV10": -0.01}}, {"quantity": "largest rise", "definition": "Each method's own largest rise from one state to a later one, between the reactants and the products, among the states that it calculated. In r²SCAN+rVV10 it's from the path's start to the products apart.", "eV": {"r²SCAN+rVV10": 3.41, "HSE06-D3(BJ)": 3.27, "rev-vdW-DF2": 2.98, "RPBE": 2.06, "ωB97M-V": 3.3}, "agreement": "The slab's 4 methods with dispersion span 0.43 eV, or 13% of r²SCAN+rVV10's value."}, {"quantity": "adsorption energy", "definition": "The energy of the path's start less that of the reactants apart. It's negative where the gas binds. That state is a chemically bound adduct, with In193–F183 formed. Only places near the reacting sites were searched.", "eV": {"r²SCAN+rVV10": -1.9, "HSE06-D3(BJ)": -1.73, "rev-vdW-DF2": -1.59, "RPBE": -0.56, "ωB97M-V": -1.77}, "agreement": "The slab's 4 methods with dispersion agree on the sign, and span 0.31 eV, or 16% of r²SCAN+rVV10's value. RPBE, without dispersion, has the same sign as r²SCAN+rVV10."}, {"quantity": "reaction energy", "definition": "The energy of the products apart less that of the reactants apart. It's negative where the step releases energy. The surface after was relaxed from this path's end, and may not be in its lowest form.", "eV": {"r²SCAN+rVV10": 1.51, "HSE06-D3(BJ)": 1.54, "rev-vdW-DF2": 1.39, "RPBE": 1.5, "ωB97M-V": 1.53}, "agreement": "The slab's 4 methods with dispersion agree on the sign, and span 0.15 eV, or 10% of r²SCAN+rVV10's value. RPBE, without dispersion, has the same sign as r²SCAN+rVV10."}, {"quantity": "reaction energy before anything leaves", "definition": "The energy of the path's end less that of the reactants apart.", "eV": {"r²SCAN+rVV10": -1.43, "HSE06-D3(BJ)": -1.18, "rev-vdW-DF2": -1.01, "RPBE": 0.3, "ωB97M-V": -1.32}, "agreement": "The slab's 4 methods with dispersion agree on the sign, and span 0.42 eV, or 29% of r²SCAN+rVV10's value. RPBE, without dispersion, has the opposite sign to r²SCAN+rVV10."}, {"quantity": "desorption energy of what leaves", "definition": "The energy of the products apart less that of the path's end. It includes the surface's relaxation afterwards, and no barrier to it was searched for.", "eV": {"r²SCAN+rVV10": 2.94, "HSE06-D3(BJ)": 2.72, "rev-vdW-DF2": 2.4, "RPBE": 1.2, "ωB97M-V": 2.84}, "agreement": "The slab's 4 methods with dispersion agree on the sign, and span 0.54 eV, or 18% of r²SCAN+rVV10's value. RPBE, without dispersion, has the same sign as r²SCAN+rVV10."}], "notes": ["The potential also found a route to the products apart with no saddle, whose top it puts at +1.0 eV, so the gas may be able to leave without crossing this one.", "No rate is given, since the barrier or the vibrations that were calculated don't support one."], "states": {"about": "All of these are r²SCAN+rVV10's, unless a key names another method. An atom's number is its place in the cell, and a bonded neighbour is any atom within about 1.3 times the sum of the covalent radii, which at a saddle can be a mere contact. Energies count from the surface before the step, with any arriving gas far away. An imaginary wavenumber is from DFT's curvature along a direction that the optimiser's model gave, so its size is a lower limit. Stiff vibrations are the harmonic ones above 1300 cm⁻¹, of the atoms around the reacting bonds alone. A slab's gap and edges are those of the whole thin slab at its k-points, surface states and underside included, so they aren't the material's own. Where a molecule has no bound empty level, its LUMO is a state of its box. The dipole is the whole cell's, and is positive where its positive end is on top.", "in_order": [{"state": "the surface before the step", "is": "a minimum", "bonded_neighbours_Å": {"Al16": "F102 1.73, F103 1.75, F101 1.76, F100 1.76, F104 1.76", "F178": "Al18 1.66"}, "bader_charges_e": {"Al16": 2.66, "F178": -0.87}, "gap_eV": {"r²SCAN+rVV10": 6.76, "HSE06-D3(BJ)": 8.19}, "band_edges_from_the_vacuum_eV": {"r²SCAN+rVV10": {"highest_filled": -10.18, "lowest_empty": -3.42}, "HSE06-D3(BJ)": {"highest_filled": -11.36, "lowest_empty": -3.17}}, "dipole_e_Å": 0.0}, {"state": "the arriving gas", "is": "a molecule of InC₃H₉", "lengths_Å": {"In193–C198": 2.17}, "stiff_vibrations_per_cm": [1450, 1452, 3029, 3105, 3128], "bonded_neighbours_Å": {"In193": "C194 2.17, C198 2.17, C202 2.17", "C198": "H201 1.09, H200 1.09, H199 1.09, In193 2.17"}, "bader_charges_e": {"In193": 1.23, "C198": -0.38}, "homo_lumo_gap_eV": {"r²SCAN+rVV10": 4.75, "HSE06-D3(BJ)": 5.39}}, {"state": "the path's start", "is": "a minimum", "energy_eV": -1.9, "lengths_Å": {"C198–Al16": 2.01, "In193–F178": 4.21, "In193–C198": 2.59}, "stiff_vibrations_per_cm": [1434, 1455, 2985, 3116, 3152], "bonded_neighbours_Å": {"Al16": "F103 1.80, F101 1.82, F104 1.84, F100 1.87, F102 1.88, C198 2.01", "F178": "Al18 1.67", "In193": "C194 2.12, C202 2.13, C198 2.59, F183 2.28", "C198": "H200 1.09, H201 1.09, H199 1.10, Al16 2.01, In193 2.59"}, "bader_charges_e": {"Al16": 2.61, "F178": -0.88, "In193": 1.36, "C198": -0.65, "sum over the atoms from the gas": 0.13}, "gap_eV": {"r²SCAN+rVV10": 4.93, "HSE06-D3(BJ)": 5.78}, "dipole_e_Å": 1.29, "other_bonds_since_the_reactants": "F183–In193 formed"}, {"state": "the saddle", "is": "a saddle", "energy_eV": -1.43, "lengths_Å": {"C198–Al16": 1.98, "In193–F178": 2.59, "In193–C198": 2.83}, "angles_deg": {"In193–C198–Al16": 116, "C198–In193–F178": 69}, "imaginary_wavenumber_per_cm": 24, "stiff_vibrations_per_cm": [1466, 1494, 2989, 3032, 3095], "bonded_neighbours_Å": {"Al16": "F103 1.81, F101 1.82, F100 1.86, F104 1.87, F102 1.89, C198 1.98", "F178": "Al18 1.73, In193 2.59", "In193": "C194 2.13, C202 2.15, F183 2.40, F178 2.59", "C198": "H201 1.09, H199 1.10, H200 1.10, Al16 1.98"}, "bader_charges_e": {"Al16": 2.61, "F178": -0.87, "In193": 1.47, "C198": -0.69}, "gap_eV": {"r²SCAN+rVV10": 4.6, "HSE06-D3(BJ)": 5.53}, "dipole_e_Å": 1.31, "other_bonds_since_the_reactants": "F183–In193 formed"}, {"state": "the path's end", "is": "a minimum", "energy_eV": -1.43, "lengths_Å": {"C198–Al16": 1.98, "In193–F178": 2.44, "In193–C198": 2.84}, "stiff_vibrations_per_cm": [1474, 1487, 2998, 3040, 3097], "bonded_neighbours_Å": {"Al16": "F103 1.81, F101 1.82, F100 1.86, F104 1.87, F102 1.90, C198 1.98", "F178": "Al18 1.74, In193 2.44", "In193": "C194 2.13, C202 2.16, F178 2.44, F183 2.46", "C198": "H201 1.09, H199 1.09, H200 1.10, Al16 1.98"}, "bader_charges_e": {"Al16": 2.6, "F178": -0.86, "In193": 1.48, "C198": -0.7}, "gap_eV": {"r²SCAN+rVV10": 4.61, "HSE06-D3(BJ)": 5.54}, "dipole_e_Å": 1.3, "other_bonds_since_the_reactants": "F183–In193 formed"}, {"state": "the surface after the step", "is": "a minimum", "lengths_Å": {"C198–Al16": 1.96}, "stiff_vibrations_per_cm": [1430, 1459, 2926, 3051, 3109], "bonded_neighbours_Å": {"Al16": "F101 1.82, F103 1.82, F100 1.84, F102 1.95, F104 1.95, C198 1.96", "C198": "H201 1.09, H200 1.09, H199 1.10, Al16 1.96"}, "bader_charges_e": {"Al16": 2.6, "C198": -0.68}, "gap_eV": {"r²SCAN+rVV10": 4.19, "HSE06-D3(BJ)": 5.1}, "band_edges_from_the_vacuum_eV": {"r²SCAN+rVV10": {"highest_filled": -7.57, "lowest_empty": -3.38}, "HSE06-D3(BJ)": {"highest_filled": -8.27, "lowest_empty": -3.17}}, "dipole_e_Å": 0.28}, {"state": "the leaving gas", "is": "a molecule of InC₂H₆F", "lengths_Å": {"In193–F178": 1.99}, "bonded_neighbours_Å": {"F178": "In193 1.99", "In193": "F178 1.99, C202 2.13, C194 2.13"}, "bader_charges_e": {"F178": -0.77, "In193": 1.41}, "homo_lumo_gap_eV": {"r²SCAN+rVV10": 5.31, "HSE06-D3(BJ)": 6.0}}]}, "structures": {"about": "Positions in Å of the reacting groups and the atoms that hold them, with the vacuum along +z. The minima and saddles are r²SCAN+rVV10's. The slab is periodic in its plane, so two bonded atoms may be printed a cell apart.", "the path's start": "Al16 10.98 3.81 14.84; Al18 10.83 0.39 14.89; F100 12.76 4.15 14.40; F101 10.72 5.60 15.01; F102 10.63 4.11 13.01; F103 9.22 3.51 15.02; F104 11.23 2.06 14.34; F178 10.60 0.74 16.51; F183 14.31 4.17 16.54; In193 13.44 3.21 18.40; C194 13.23 4.94 19.62; H195 13.47 5.80 19.00; H196 12.19 5.02 19.94; H197 13.88 4.91 20.49; C198 11.45 3.54 16.78; H199 12.10 2.66 16.68; H200 10.61 3.32 17.43; H201 11.93 4.49 17.04; C202 14.13 1.21 18.09; H203 13.37 0.65 17.55; H204 15.07 1.25 17.54; H205 14.31 0.71 19.04", "the saddle": "Al16 10.94 3.86 14.87; Al18 10.90 0.38 14.95; F100 12.73 4.18 14.44; F101 10.66 5.65 14.94; F102 10.63 4.09 13.01; F103 9.17 3.49 14.95; F104 11.22 2.06 14.44; F178 11.12 0.71 16.63; F183 14.14 3.73 16.63; In193 13.04 1.97 17.83; C194 12.43 2.76 19.71; H195 12.65 3.82 19.73; H196 11.36 2.61 19.83; H197 12.97 2.25 20.51; C198 11.11 3.78 16.83; H199 10.90 2.80 17.29; H200 10.27 4.38 17.22; H201 11.98 4.26 17.28; C202 14.42 0.45 17.19; H203 13.93 -0.39 16.67; H204 15.29 0.88 16.70; H205 14.82 -0.02 18.09", "the path's end": "Al16 10.94 3.86 14.87; Al18 10.90 0.38 14.94; F100 12.72 4.18 14.45; F101 10.65 5.65 14.93; F102 10.63 4.08 13.01; F103 9.17 3.49 14.94; F104 11.22 2.06 14.44; F178 11.13 0.73 16.63; F183 14.12 3.71 16.63; In193 12.95 1.88 17.78; C194 12.26 2.56 19.67; H195 12.44 3.63 19.75; H196 11.19 2.37 19.74; H197 12.79 2.03 20.47; C198 11.07 3.79 16.84; H199 10.74 2.87 17.33; H200 10.30 4.50 17.17; H201 11.98 4.19 17.32; C202 14.44 0.44 17.15; H203 14.02 -0.43 16.63; H204 15.30 0.92 16.69; H205 14.84 -0.01 18.06"}, "run_times": ["search for a molecule's low forms with the learned potential OrbMol-v2, 2 runs (10 to 13 atoms): 16 to 18 s each on 8 vCPUs (AMD EPYC).", "search for the step's paths with the learned potential PET-MAD and D3(BJ) (205 atoms): 17,158 s on 16 vCPUs (AMD EPYC).", "r²SCAN+rVV10 relaxation, with the learned potential PET-MAD choosing the steps, 12 runs (192 to 205 atoms): 77 to 380 s each on 16 vCPUs (AMD EPYC, Intel Xeon, Intel Xeon 6975P-C).", "r²SCAN+rVV10 single point, with a search for lower electronic states, 15 runs (192 to 205 atoms): 75 to 314 s each on 16 vCPUs (AMD EPYC, AMD EPYC 9755, Intel Xeon, Intel Xeon 6975P-C).", "r²SCAN+rVV10 relaxation of a molecule in the DFT code, with the learned potential PET-MAD choosing the steps, 3 runs (10 to 13 atoms): 26 to 46 s each on 8 vCPUs (AMD EPYC, Intel Xeon 6975P-C).", "r²SCAN+rVV10 single point of a molecule in the DFT code, with a search for lower electronic states, 5 runs (10 to 13 atoms): 39 to 58 s each on 8 vCPUs (AMD EPYC, AMD EPYC 9755, Intel Xeon).", "r²SCAN+rVV10 search for saddles and their ends in the DFT code, with the learned potential PET-MAD choosing the steps (205 atoms): 1,231 s on 16 vCPUs (AMD EPYC).", "rev-vdW-DF2 single point of a molecule in the DFT code, with a search for lower electronic states, 4 runs (10 to 13 atoms): 19 to 43 s each on 8 vCPUs (AMD EPYC).", "RPBE single point of a molecule in the DFT code, with a search for lower electronic states, 4 runs (10 to 13 atoms): 10 to 28 s each on 8 vCPUs (AMD EPYC).", "HSE06-D3(BJ) single point of a molecule in the DFT code, with a search for lower electronic states, 3 runs (10 to 13 atoms): 25 to 63 s each on 8 vCPUs (AMD EPYC).", "ωB97M-V single point of a molecule in the DFT code, with a search for lower electronic states, 2 runs (10 to 13 atoms): 60 to 87 s each on 8 vCPUs (AMD EPYC).", "rev-vdW-DF2 single point, with a search for lower electronic states, 3 runs (192 to 195 atoms): 48 to 75 s each on 16 vCPUs (AMD EPYC).", "RPBE single point, with a search for lower electronic states, 3 runs (192 to 195 atoms): 39 to 53 s each on 16 vCPUs (AMD EPYC).", "HSE06-D3(BJ) single point, with a search for lower electronic states (192 atoms): 21 s on one H100.", "ωB97M-V single point, with a search for lower electronic states, 3 runs (192 to 195 atoms): 36 to 50 s each on one H200.", "rev-vdW-DF2 single points on 4 structures in the DFT code, with a search for lower electronic states (205 atoms): 409 s on 16 vCPUs (AMD EPYC).", "RPBE single points on 4 structures in the DFT code, with a search for lower electronic states (205 atoms): 215 s on 16 vCPUs (AMD EPYC).", "HSE06-D3(BJ) single points on 4 structures in the DFT code, with a search for lower electronic states (205 atoms): 91 s on one H100.", "ωB97M-V single points on 4 structures in the DFT code, with a search for lower electronic states (205 atoms): 209 s on one H100.", "r²SCAN+rVV10 force constants by finite differences in the DFT code, 5 runs (192 to 205 atoms): 507 to 2,519 s each on 16 vCPUs (AMD EPYC, Intel Xeon, Intel Xeon 6975P-C).", "r²SCAN+rVV10 force constants by finite differences in the DFT code, 2 runs (10 to 13 atoms): 94 to 206 s each on 8 vCPUs (AMD EPYC).", "search for bound states with the learned potential PET-MAD and D3(BJ) (205 atoms): 444 s on 16 vCPUs (AMD EPYC).", "HSE06-D3(BJ) single point, with a search for lower electronic states, 2 runs (192 to 195 atoms): 16 to 19 s each on one H200.", "search for low forms with the learned potential PET-MAD and D3(BJ) (195 atoms): 1,954 s on 16 vCPUs (Intel Xeon).", "r²SCAN+rVV10 relaxation of a molecule in the DFT code, with the learned potential OrbMol-v2 choosing the steps, 2 runs (10 to 13 atoms): 21 to 29 s each on 16 vCPUs (AMD EPYC).", "HSE06-D3(BJ) single point of a molecule in the DFT code, with a search for lower electronic states (13 atoms): 15 s on one H200.", "ωB97M-V single point of a molecule in the DFT code, with a search for lower electronic states, 2 runs (10 to 13 atoms): 16 to 29 s each on one H200.", "a run of the DFT code that needed more memory (10 atoms): 86 s on 8 vCPUs (AMD EPYC)."]}